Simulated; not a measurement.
{"formula": "ScRh4Al3", "space_group": "P4/mmm", "property": "Bader charges", "method": {"name": "r²SCAN, with Bader's analysis of the density", "program": "our DFT code", "known_error": "In our tests on over 100 crystals, our DFT code's and VASP's mean charges of an element differed by 0.01 e in the median, and by about 0.3 e at most, in perchlorates, where our DFT code's match a calculation with all the electrons."}, "notes": ["Sites are numbered by element in the order of the structure's list, and are given only where an element's atoms differ by 0.05 e or more.", "A Bader charge is not an oxidation state: in a salt it's usually smaller, and in an alloy it also counts how the atoms share the space.", "Our own script averages the atoms' charges, and gives any maximum of the density on a bond between two like atoms of a non-metal or metalloid to those atoms.", "Electrons between the atoms, as in an electride, count as an atom's unless the density has a maximum there."], "structure": {"cell": {"a": 4.274, "c": 6.122}, "sites": [["Sc", "1a", 0, 0, 0], ["Rh", "4i", 0, 0.5, 0.2607], ["Al", "1b", 0, 0, 0.5], ["Al", "1c", 0.5, 0.5, 0], ["Al", "1d", 0.5, 0.5, 0.5]], "relaxed_in": "r²SCAN", "starting_structure": "a calculated one from the Alexandria database"}, "values": {"mean_charges_e": {"Sc": 1.57, "Rh": -1.83, "Al": 1.92}, "charges_of_unlike_sites_e": {"Al1": 1.99, "Al2": 1.73, "Al3": 2.03}, "mean_basin_volumes_Å3": {"Sc": 9.0, "Rh": 21.3, "Al": 5.9}}, "ground_state": {"method": "r²SCAN", "program": "our DFT code", "energy_above_hull_meV_per_atom": 0, "magnetic_order": "none"}, "run_times": {"this_property": ["Our DFT code, r²SCAN single point with Bader charges (8 atoms, 768 k-points): 18 s on 4 vCPUs (AMD EPYC)."]}}